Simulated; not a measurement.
{"material": "amorphous In₁₄Sb₁₀Se₇₆", "family": "selector and phase-change alloys", "design": {"base": "Se", "second": "Sb", "second_percent": 10, "third": "In", "third_percent": 14, "fourth": null, "fourth_percent": 0}, "nominal_atomic_percent": {"In": 14.0, "Sb": 10.0, "Se": 76.0}, "method": "One cell of this glass. A learned potential (a NEP) made a melt of about 100 atoms at 1400 K. The DFT code then cooled it on r²SCAN+rVV10's own forces, from 1200 to 300 K at 14 K/ps under 0.3 GPa, at Γ, with large-core PAW datasets, a cutoff of 300 eV, a smearing of 0.15 eV, steps of 10 fs and a loose convergence of the electrons. It then relaxed the atoms and the volume at 0 K, with its usual datasets. One cell's values scatter about the glass's. The load was chosen to bring six trial glasses near their measured densities when a learned potential cooled them. So fast a quench leaves more disorder than a real glass has, and the composition may really crystallise or unmix. The DFT code calculated the cells in r²SCAN+rVV10 at Γ, without spin. A cell counts as relaxed if no force is over 0.15 eV/Å. A learned potential proposes how the ions follow a strain or a field, and directions in which it slides are pinned. That can leave one cell's modulus a fifth too high. The moduli are Voigt's averages, an upper bound. Neighbours are counted within 0.4 Å of the sum of their covalent radii but not across four-membered rings, and their means are over the atoms. The mean bond length averages each kind of bond's median. The formation energy is from the elements' crystals, in the same build and at the same cutoff but on their own k-meshes, with no correction. The electrons' responses are plain r²SCAN's. ε∞ and the Born charges are by perturbation theory, on a shifted 2×2×2 mesh. The spectrum is the DFT code's, of independent electrons on a 2×2×2 mesh, with the empty bands raised by HSE06's shift. Tauc's line is fitted where α is 100,000 to 400,000 per cm. The index is at 1550 nm, from that spectrum alone. The index leaves out the defects' absorption, below the Tauc gap or under 0.25 eV in r²SCAN. From that cut up to the foot of the range of Tauc's fit, or to 0.2 eV above the cut if that is higher, ε₂ is capped by a curve of Tauc's form, (1 − cut/E)², which is scaled to meet the spectrum there, so that ε₂ falls to zero with no step. That shape is a choice. The cut, and the share of ε₂ that the cap keeps, are the whole glass's. A nearly gapless cell's index can be a fifth from the others'. In plain r²SCAN this cell's gap is 1.27 eV at Γ, but 1.21 eV on the spectrum's mesh, so a gap at Γ overstates its band gap.", "check_against_measurements": "None of these values has been checked against measurements.", "atoms_in_the_cell": {"In": 14, "Sb": 10, "Se": 76}, "density_g_per_cm3": 4.832, "youngs_modulus_gpa": null, "mean_coordination": 2.56, "mean_bond_length_angstrom": 2.545, "formation_energy_ev_per_atom": -0.205, "static_dielectric_constant": 14.211, "refractive_index": 2.766, "tauc_gap_ev": 1.577, "bulk_modulus_gpa": null, "shear_modulus_gpa": null, "electronic_dielectric_constant": 7.988, "hse06_gap_between_levels_at_gamma_ev": 1.753, "failures": [], "structure_relaxed_by_dft": {"cubic_cell_side_angstrom": 14.476, "positions_angstrom": {"In": [[0.845, 4.68, 3.967], [12.811, 11.389, 7.945], [7.994, 5.116, 0.1], [10.333, 9.029, 8.526], [10.977, 6.025, 10.335], [7.634, 1.279, 4.921], [1.366, 1.043, 12.194], [9.949, 13.348, 12.9], [1.208, 11.165, 5.797], [10.141, 2.191, 10.805], [4.168, 0.921, 3.723], [8.073, 10.364, 12.17], [4.343, 3.209, 14.281], [5.256, 9.647, 1.107]], "Sb": [[2.372, 7.607, 6.536], [1.357, 9.234, 2.256], [13.153, 13.865, 4.88], [9.253, 10.85, 5.601], [9.779, 12.914, 9.278], [5.31, 4.682, 4.238], [10.911, 1.679, 2.894], [0.185, 12.361, 0.998], [12.017, 4.704, 13.791], [10.253, 12.345, 1.834]], "Se": [[9.055, 6.693, 8.563], [8.204, 7.428, 1.317], [4.495, 4.639, 9.806], [8.021, 5.79, 12.038], [3.597, 5.36, 13.042], [11.563, 9.721, 6.232], [13.193, 2.485, 0.001], [12.421, 5.077, 2.324], [9.022, 14.284, 0.639], [12.576, 13.878, 7.4], [8.27, 10.761, 7.989], [9.961, 3.409, 0.057], [14.216, 9.927, 0.266], [0.243, 13.122, 12.761], [0.572, 10.244, 8.108], [11.367, 10.936, 10.135], [10.201, 5.666, 6.694], [12.121, 3.873, 11.171], [8.632, 8.41, 5.021], [7.33, 10.711, 2.354], [6.747, 1.512, 10.27], [3.206, 9.666, 5.187], [3.649, 8.833, 10.945], [7.948, 12.859, 11.122], [11.341, 3.878, 7.623], [6.498, 3.266, 1.174], [0.579, 6.795, 11.892], [5.165, 7.102, 1.486], [6.328, 8.865, 4.902], [6.476, 14.372, 2.889], [12.778, 7.538, 9.198], [12.35, 13.566, 0.838], [5.687, 7.574, 11.683], [2.823, 3.977, 8.221], [3.091, 6.085, 4.443], [5.157, 2.434, 5.633], [7.126, 8.851, 10.298], [10.193, 13.935, 4.107], [4.214, 0.074, 8.316], [7.664, 14.194, 6.97], [2.182, 7.202, 10.202], [10.188, 10.809, 13.582], [6.276, 12.179, 3.856], [4.465, 13.253, 10.228], [12.945, 1.939, 4.679], [14.038, 5.331, 6.09], [5.967, 12.842, 14.219], [11.345, 6.919, 3.355], [2.581, 13.389, 3.877], [0.914, 3.439, 9.423], [11.482, 14.398, 11.095], [1.053, 2.257, 3.183], [3.068, 6.55, 0.535], [3.266, 2.884, 2.268], [6.457, 3.538, 9.118], [2.413, 12.017, 9.888], [5.563, 10.7, 13.149], [5.627, 7.688, 6.866], [6.485, 5.576, 6.446], [9.589, 2.396, 8.242], [9.152, 3.163, 4.109], [0.878, 1.097, 9.674], [5.486, 13.335, 6.748], [1.81, 11.389, 12.001], [4.058, 1.116, 12.686], [3.148, 11.024, 1.64], [7.989, 2.118, 12.201], [9.932, 7.162, 12.429], [1.299, 13.867, 5.851], [13.431, 8.386, 11.339], [0.866, 3.059, 13.706], [3.914, 13.888, 14.378], [0.108, 5.891, 1.773], [14.428, 7.591, 5.529], [14.202, 10.771, 3.644], [10.486, 8.053, 1.522]]}}, "notes_on_the_results": {"why_null": "Values of youngs_modulus_gpa, bulk_modulus_gpa and shear_modulus_gpa that aren't known to be sound are left out."}, "run_times": ["melt and quench on a learned NEP in LAMMPS, and an anneal on PET-MAD-S 1.6, of which only 4 hot melts are used here, 6 runs (100 atoms): 724 to 1,084 s each on 4 vCPUs (AMD EPYC, Intel Xeon).", "r²SCAN+rVV10 dynamics in the DFT code, for one of a quench's four stages, 16 runs (100 atoms): 198 to 290 s each on one H100.", "r²SCAN+rVV10 relaxation, 4 runs (100 atoms): 118 to 284 s each on 8 vCPUs (AMD EPYC, Intel Xeon).", "r²SCAN optical spectrum and HSE06 levels in the DFT code, 4 runs (100 atoms): 156 to 475 s each on 16 vCPUs (Intel Xeon).", "r²SCAN+rVV10 elastic constants in the DFT code, with the ions' moves proposed by the learned potential PET-MAD-S 1.6, 4 runs (100 atoms): 207 to 406 s each on 16 vCPUs (AMD EPYC, Intel Xeon).", "r²SCAN response to a field in the DFT code, 4 runs (100 atoms): 22 to 28 s each on one H100.", "r²SCAN+rVV10 force constants in the DFT code, along moves proposed by the learned potential PET-MAD-S 1.6, 4 runs (100 atoms): 148 to 191 s each on 16 vCPUs (AMD EPYC, Intel Xeon)."]}